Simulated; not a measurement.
{"formula": "Sr3Cu2In3", "space_group": "C2/m", "property": "plasma frequency and Fermi velocity", "method": {"name": "r²SCAN", "program": "The DFT code and BoltzTraP2 26.3.1", "known_error": "In our tests on 28 metals, its plasma frequencies missed the measured ones by 13% in the median and were mostly too high, most of all in the magnets Fe and FeSn, at 1.7 and 2.6 times the measured."}, "notes": ["BoltzTraP2 interpolated the bands from 2018 irreducible k-points. The sums over the Fermi surface are at 300 K, without spin–orbit coupling. The plasma frequency is Drude's, unscreened. All electrons are taken to have one mean free path λ, which isn't calculated. Correlations that make electrons heavier are left out."], "values": {"plasma_frequency_eV": 3.94, "rms_fermi_velocity_1e5_m_per_s": 5.82, "resistivity_times_mean_free_path_1e-16_ohm_m2": 19.5, "lowest_plasma_frequency_eV": 2.57, "highest_plasma_frequency_eV": 4.89, "resistivity_times_mean_free_path_along_best_axis_1e-16_ohm_m2": 13.1, "resistivity_times_mean_free_path_along_worst_axis_1e-16_ohm_m2": 39.2}, "structure": {"cell": {"a": 18.318, "b": 4.394, "c": 5.676, "beta": 100.16}, "sites": [["Sr", "2a", 0, 0, 0], ["Sr", "4i", 0.1563, 0, 0.5709], ["Cu", "4i", 0.2267, 0, 0.0856], ["In", "2d", 0, 0.5, 0.5], ["In", "4i", 0.3533, 0, 0.9217]], "relaxed_in": "r²SCAN", "starting_structure": "a calculated one from the Alexandria database"}, "ground_state": {"method": "r²SCAN", "program": "dft", "energy_above_hull_meV_per_atom": 49, "magnetic_order": "none"}, "notes_on_the_results": {"notes": ["The plasma frequency is 4.89 eV along b, 4.00 at 10° from a and 2.57 at 10° from the normal to the ab plane, with a root mean square of 3.94. On their own k-mesh, these sums have 0.49 states per eV and atom at the Fermi level.", "The resistivity times λ is 13.1 × 10⁻¹⁶ Ω m² along b, 19.4 at 7° from a and 39.2 at 7° from the normal to the ab plane, with a harmonic mean of 19.5."]}, "run_times": {"this_property": ["r²SCAN single point with band energies, 8 runs (8 atoms, 225 k-points): from 12 s (bands at 95 k-points) to 27 s (bands at 1,009 k-points) on 16 vCPUs (AMD EPYC), summing to 2.7 min.", "BoltzTraP2, band interpolation and Boltzmann transport, 4 runs (8 atoms, 6 bands): from 4 s (95 irreducible k-points) to 19 s (2,018 irreducible k-points) on 4 vCPUs (AMD EPYC), summing to 33 s.", "Together these used 45 vCPU-minutes."]}}